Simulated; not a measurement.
{"property": "core-level binding energies and their shifts (XPS)", "surface": "bare Si(100), with buckled dimers (p(2×2))", "species": "TaCl5 (tantalum pentachloride), adsorbed whole. Its Ta is bonded to 1 Si of the surface; 2 of its Cl are each bonded to 1 Si of the surface.", "structure_from": "r²SCAN+rVV10 in our DFT code relaxed it, after a search with a learned potential. It's the lowest structure found in which the adsorbate stays whole, but the search also met a lower product of a reaction. In that functional it lies at -2.22 eV from the clean slab and the free adsorbate.", "series": ["Core levels after adsorption of compounds of Ta on bare Si(100), with buckled dimers (p(2×2)), changing the ligands", "Core levels after adsorption of the compounds MCl5 on bare Si(100), with buckled dimers (p(2×2)), changing the central atom M", "Core levels after adsorption of TaCl5 on the bare (100) faces of group IV, changing the crystal", "Core levels after adsorption of TaCl5 on Si(100), changing how the surface is ended"], "slab": "The slab was cut from the bulk crystal, with 7 atomic layers and an H-capped back. The lowest 2 layers and their H are held. Here its cell has 56 Si, 16 H, Ta and 5 Cl in all, on 1.18 nm², which makes 0.85 of the added species per nm². The p(2×2) buckling stands in for the real face's closely related c(4×2).", "definition": "A binding energy is the energy that takes one electron out of that atom's core shell, with the other electrons relaxed and the nuclei held, as in the main line of an X-ray photoelectron spectrum (XPS). It counts from the clean face's vacuum level, with the substrate's own lines held where they are on the clean face, as spectra are aligned in practice. A measured spectrum counts from the sample's Fermi level, and so lies several eV lower, so it's the distances between the lines here, the substrate's included, that compare with one. A shift is this line less the other, so that a positive one is a higher binding energy. Its initial-state part is the change in the depth of the shell's Kohn–Sham level without a hole, and its final-state part is the rest, which is negative where the hole is better screened. Satellites, multiplets and vibrations are left out.", "method": "Plane-wave PAW DFT in VASP 6.6.1, in r²SCAN, HSE06 and PBEsol, all on that one structure, with a cutoff of 450 eV, real-space projectors, Gaussian smearing of 0.05 eV, a shifted 2×2 mesh, and the Coulomb kernel cut off across the vacuum. The PAW files are Si_GW, H, Ta_pv and Cl_GW. Each energy is the difference of two self-consistent total energies, with and without the hole (ΔSCF). The hole is spherical and has no spin, and the rest of the core is frozen. The runs have no spin. The electron leaves the slab. Our own classical correction turns the thin slab, with a hole in every cell, into a thick solid with one hole. It treats the hole as a charge in a layered dielectric (after Komsa and Pasquarello, Phys. Rev. Lett. 110, 095505, 2013), whose permittivity is the slab's own answer to a field in r²SCAN. With a hole the bands' fillings are held, with few or no empty bands, so VASP's warnings of too few bands and of their order are expected. The energy is minimised until a step gains under 3 meV, or for at most 16 steps (twice, if those still gain over 30), in PBEsol from the ground state's orbitals, and then in each other functional from the last one's. That aims at the state which grows out of the ground state, though where the hole pulls an empty level down, electrons can drift into it. HSE06 took one point of that mesh, plus r²SCAN's change from there to the whole mesh. Charges are Bader's, from critic2, and count the hole's own. They're only a rough guide to a shift, since a hole makes its atom's basin swell, and the border between two atoms of one element moves easily. So a species' gain of Bader electrons overstates what the hole draws from the slab, most of all where its atom is bonded to the surface. A bond here is a distance within about 0.4 Å of the sum of two covalent radii.", "scale": "The calculation gives only differences, so each functional is made to match one measured line of each element, which no shift depends on: Ta 4f7/2 at 21.6 eV from the Fermi level in tantalum (as given by the X-Ray Data Booklet), with HSE06 made to match r²SCAN on TaCl5 gas instead; Cl 2p3/2 at 207.39 eV in HCl gas (as given by Beach, 1985); Si 2p3/2 at 107.1 eV in SiH4 gas (our estimate from the 107.3 eV that Ozaki et al., 2016 give for Si 2p, which we take for the doublet's centre). ", "known_errors": "Our lab check was on bare and ended faces of Si, Ge, diamond and SiC, small organic molecules on Si and Ge, and bare III–V faces. r²SCAN missed 31 measured shifts between two lines of one element in one sample by 0.12 eV on average, or 25% of their mean size (HSE06 by 0.12 eV and PBEsol by 0.14 eV), and by 0.6 at most, and had the right sign in 24 of the 25 of 0.2 eV or more. It missed 6 distances between lines of unlike elements by 0.17 eV on average, or 0.06% (HSE06 by 0.16 eV and PBEsol by 0.24 eV), and by 0.3 at most. In a change of those from one species or surface to another it missed by 0.23 eV, or 25% of the changes' mean size. That met our own marks. It had no case like this one, with such a species on this sort of substrate, so these values' errors may be larger. A transition metal's own line in a compound is less sure: r²SCAN missed 6 measured shifts of Ti, Cr, Fe and Co between gases by 0.45 eV on average, or 18% (HSE06 by 0.30 eV). The scale of Ta is set in a metallic crystal, and carries over to other materials less well. On such scales r²SCAN's binding energies of gases were off from measurements by -0.1 to +0.1 eV for Sn, -1.2 to -0.3 eV for Ti, -1.1 to -0.3 eV for Cr, +0.3 to +0.4 eV for Fe and +0.2 to +0.9 eV for Co (at most 0.3%), and no other element was tested. A distance between such a line and another element's has that error too, and shifts between like compounds should be surer. On the molecules by which we chose the PAW files, r²SCAN's shifts differed on average from those of all-electron PySCF, whose whole core relaxes, by 0.19 eV for Ta (6%; 3 molecules; 0.07 eV in the final-state part alone), 0.09 eV for Cl (3%; 7 molecules; 0.03 eV in the final-state part alone) and 0.18 eV for Si (7%; 6 molecules; 0.11 eV in the final-state part alone). In tests on a few insulators and semiconductors, a line moved by 0.03 eV on average and 0.16 at most with the holes twice as far apart, at the same coverage (21 holes, in PBEsol); by 0.03 eV on average and 0.10 at most with a thicker slab (9 holes, in PBEsol); by 0.01 eV on average and 0.08 at most with a finer k-mesh (15 holes, in PBEsol); by 0.03 eV on average and 0.13 at most with a cutoff of 600 eV and exact projectors (9 holes, in r²SCAN). No shift of a surface species from a free molecule was checked against measurements, and such a one also has the error of the face's vacuum level. The lines are for this coverage, and include the field of the species in the other cells. In three PBEsol tests outside metals, a quarter of the coverage moved a line by 0.14 to 0.37 eV, or 14 to 27% of the species' change to the vacuum level. A line also depends on its structure: bonds 0.02 Å shorter moved one molecule's Hf 4f by 0.22 eV.", "doubts_on_the_structure": ["It counts as whole, but has 1 Ta–Cl bond stretched by over 18%, and so has gone part of the way to a reaction."], "substrate": {"about": "Its own lines are of a hole on one atom near the clean slab's middle, which is only 4 Å under its outermost atoms, moved by their initial-state shifts to the mean of that element's atoms there.", "binding_energy_eV": {"Si 2p3/2": {"r²SCAN": 104.24, "HSE06": 104.29, "PBEsol": 104.34}}, "standard_deviation_of_those_atoms'_levels_in_r²SCAN_eV": {"Si": 0.17}, "electronic_permittivity_in_the_slab's_middle_in_r²SCAN": 13.4, "change_of_the_vacuum_level_from_the_clean_face's_in_r²SCAN_eV": -0.22}, "lines": [{"line": "Ta 4f7/2", "atom": "Ta1", "which_is": "Ta in TaCl5, bonded to 5 Cl, and to Si of the surface", "atoms_like_it_with_itself": 1, "bond_lengths_ang": {"Cl": [2.25, 2.25, 2.3, 2.68, 2.69], "surface Si": [2.64]}, "height_over_the_clean_face's_outermost_heavy_atom_ang": 2.2, "doubt": "Its energy was slow to settle, probably as electrons drifted into a level that the hole pulls down. So every functional's value may include some or all of that transfer, and a measured line may be split, or lie higher. ", "binding_energy_eV": {"r²SCAN": 30.66, "HSE06": 30.68, "PBEsol": 30.17}, "shifts": [{"from": "free TaCl5's Ta bonded to 5 Cl", "eV": {"r²SCAN": -3.18, "HSE06": -3.16, "PBEsol": -3.08}, "initial-state_part_in_r²SCAN_eV": -0.11, "final-state_part_in_r²SCAN_eV": -3.07}], "in_r²SCAN": {"bader_charge_without_and_with_the_hole_e": [2.13, 1.66], "species'_gain_of_bader_electrons_with_the_hole": 0.94, "correction_for_the_hole's_images_already_included_eV": 2.45}}, {"line": "Cl 2p3/2", "atom": "Cl2", "which_is": "Cl in TaCl5, bonded to Ta, and to Si of the surface", "atoms_like_it_with_itself": 2, "bond_lengths_ang": {"Ta": [2.68], "surface Si": [2.29]}, "height_over_the_clean_face's_outermost_heavy_atom_ang": 1.6, "binding_energy_eV": {"r²SCAN": 204.46, "HSE06": 204.48, "PBEsol": 204.36}, "shifts": [{"from": "free TaCl5's Cl bonded to Ta (the mean of 5 such atoms, at 205.97 eV in r²SCAN, which lie from 205.54 to 206.26)", "eV": {"r²SCAN": -1.51, "HSE06": -1.52, "PBEsol": -1.61}, "initial-state_part_in_r²SCAN_eV": 0.45, "final-state_part_in_r²SCAN_eV": -1.96}], "in_r²SCAN": {"bader_charge_without_and_with_the_hole_e": [-0.7, -0.06], "species'_gain_of_bader_electrons_with_the_hole": 0.27, "range_of_the_like_atoms'_initial-state_shifts_from_this_one_eV": [0.0, 0.2], "correction_for_the_hole's_images_already_included_eV": 2.63}}, {"line": "Cl 2p3/2", "atom": "Cl3", "which_is": "Cl in TaCl5, bonded to Ta", "atoms_like_it_with_itself": 1, "bond_lengths_ang": {"Ta": [2.3]}, "height_over_the_clean_face's_outermost_heavy_atom_ang": 4.2, "doubt": "Its energy was slow to settle, probably as electrons drifted into a level that the hole pulls down. So every functional's value may include some or all of that transfer, and a measured line may be split, or lie higher. The hole draws much of an electron from the slab, although it lies over 4 Å above the surface. That state may be weak in a spectrum, whose main line would then lie higher.", "binding_energy_eV": {"r²SCAN": 204.19, "HSE06": 204.3, "PBEsol": 204.12}, "shifts": [{"from": "free TaCl5's Cl bonded to Ta (the mean of 5 such atoms, at 205.97 eV in r²SCAN, which lie from 205.54 to 206.26)", "eV": {"r²SCAN": -1.77, "HSE06": -1.7, "PBEsol": -1.84}, "initial-state_part_in_r²SCAN_eV": 0.2, "final-state_part_in_r²SCAN_eV": -1.97}], "in_r²SCAN": {"bader_charge_without_and_with_the_hole_e": [-0.5, 0.09], "species'_gain_of_bader_electrons_with_the_hole": 0.57, "correction_for_the_hole's_images_already_included_eV": 2.92}}, {"line": "Cl 2p3/2", "atom": "Cl4", "which_is": "Cl in TaCl5, bonded to Ta", "atoms_like_it_with_itself": 2, "bond_lengths_ang": {"Ta": [2.25]}, "height_over_the_clean_face's_outermost_heavy_atom_ang": 2.6, "doubt": "Its energy was slow to settle, probably as electrons drifted into a level that the hole pulls down. So every functional's value may include some or all of that transfer, and a measured line may be split, or lie higher. ", "binding_energy_eV": {"r²SCAN": 204.67, "HSE06": 204.81, "PBEsol": 204.56}, "shifts": [{"from": "free TaCl5's Cl bonded to Ta (the mean of 5 such atoms, at 205.97 eV in r²SCAN, which lie from 205.54 to 206.26)", "eV": {"r²SCAN": -1.29, "HSE06": -1.19, "PBEsol": -1.41}, "initial-state_part_in_r²SCAN_eV": 0.78, "final-state_part_in_r²SCAN_eV": -2.07}], "in_r²SCAN": {"bader_charge_without_and_with_the_hole_e": [-0.47, 0.08], "species'_gain_of_bader_electrons_with_the_hole": 0.45, "correction_for_the_hole's_images_already_included_eV": 2.71}}, {"line": "Si 2p3/2", "atom": "Si5", "which_is": "surface Si bonded to 3 Si, and to Cl of the species", "atoms_like_it_with_itself": 2, "bond_lengths_ang": {"Si": [2.34, 2.39, 2.4], "species Cl": [2.29]}, "height_over_the_clean_face's_outermost_heavy_atom_ang": -0.4, "binding_energy_eV": {"r²SCAN": 105.04, "HSE06": 105.16, "PBEsol": 105.05}, "shifts": [{"from": "the substrate's own line", "eV": {"r²SCAN": 0.8, "HSE06": 0.87, "PBEsol": 0.71}, "initial-state_part_in_r²SCAN_eV": 0.78, "final-state_part_in_r²SCAN_eV": 0.02}], "in_r²SCAN": {"bader_charge_without_and_with_the_hole_e": [0.24, -0.67], "correction_for_the_hole's_images_already_included_eV": 2.46}}, {"line": "Si 2p3/2", "atom": "Si6", "which_is": "surface Si bonded to 3 Si, and to Ta of the species", "atoms_like_it_with_itself": 1, "bond_lengths_ang": {"Si": [2.33, 2.35, 2.36], "species Ta": [2.64]}, "height_over_the_clean_face's_outermost_heavy_atom_ang": -0.4, "binding_energy_eV": {"r²SCAN": 104.06, "HSE06": 104.19, "PBEsol": 104.14}, "shifts": [{"from": "the substrate's own line", "eV": {"r²SCAN": -0.19, "HSE06": -0.1, "PBEsol": -0.2}, "initial-state_part_in_r²SCAN_eV": -0.19, "final-state_part_in_r²SCAN_eV": 0.0}], "in_r²SCAN": {"bader_charge_without_and_with_the_hole_e": [-0.19, -1.36], "correction_for_the_hole's_images_already_included_eV": 2.52}}], "agreement_of_the_functionals": {"shifts_whose_sign_they_agree_on": 5, "shifts_whose_sign_they_disagree_on": 0, "other_shifts_within_0.1_eV_of_zero_in_one_or_more": 1, "their_mean_span": "0.14 eV, or 9% of the shifts' mean size"}, "clean_face's_top_atoms'_binding_energies_in_r²SCAN_eV": ["Si bonded to 3 Si, 0.0 Å deep: 103.74", "Si bonded to 4 Si, 1.5 Å deep: 104.27", "Si bonded to 3 Si, 0.7 Å deep: 104.46"], "structure": {"about": "In Å, with z along the outward normal. The atoms with lines are numbered, and the rest of the species and the slab's nearest atoms follow.", "cell_ang": [[10.872, 0.0, 0.0], [0.0, 10.872, 0.0], [0.0, 0.0, 24.0]], "atoms": ["Ta1 0.00 0.00 0.00", "Cl2 -1.97 -1.71 -0.59", "Cl3 -0.09 -1.18 1.97", "Cl4 1.70 1.43 0.36", "Si5 -2.01 -2.77 -2.61", "Si6 0.39 0.01 -2.61", "Cl 1.87 -1.88 -0.46", "Cl -1.62 1.56 -0.01", "Si 2.07 -1.65 -2.68", "Si -1.33 -0.92 -3.89", "Si 1.34 1.85 -3.73", "Si -4.03 -3.62 -3.57", "Si -0.39 -4.49 -2.18", "Si -2.76 -4.85 -5.14", "Si 0.01 -2.21 -5.29", "Si 1.16 -3.54 -3.72", "Si 2.68 0.52 -5.18", "Si -1.37 -6.07 -3.66"]}, "run_times": ["the ground state of a slab in VASP, in PBEsol and then r²SCAN, with its answer to a field (78 atoms): 763 s on 16 vCPUs (AMD EPYC).", "the ground state of a slab in VASP, in PBEsol and then r²SCAN and then HSE06 (78 atoms): 620 s on 16 vCPUs (AMD EPYC).", "a core hole of a slab in VASP, in PBEsol and then r²SCAN, 6 runs (78 atoms): 249 to 363 s each on 16 vCPUs (AMD EPYC, Intel Xeon).", "a core hole of a slab in VASP, in PBEsol and then r²SCAN and then HSE06, 6 runs (78 atoms): 348 to 654 s each on 16 vCPUs (AMD EPYC, Intel Xeon)."]}